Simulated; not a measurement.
{"formula": "K3Ag3As2", "space_group": "R-3m", "property": "point defect", "of": {"defect": "Ge on As's site"}, "method": {"name": "r²SCAN+rVV10 supercell at one k-point, searched from several starting structures in PBEsol, corrected for its size, and set against HSE06's band edges", "program": "VASP 6.6.1, with our DFT code for the band edges and the permittivity, and pydefect 0.10.1 for the correction", "known_error": "Twenty-four acceptors' levels were 0.26 eV from measured ones on average, and mostly too deep; formation energies were 0.5 eV off for Schottky and Frenkel pairs, nearly all in halides, and a like calculation of neutral oxygen vacancies was 0.8 eV off."}, "notes": ["Charges from +3 to −1 were calculated, in a supercell of 48 atoms whose images lie 11.5 Å apart. There, at one mean-value k-point, away from Γ, VASP relaxed 14 defect structures with PBEsol, and then, with r²SCAN+rVV10, the best at each charge that the defect held. A relaxation stops, often at its first step in the second functional, once it is predicted to gain under 4 meV more in the first or 8 meV in the second, and that gain is counted. One that runs out of steps may have up to 50 meV left. The size correction (after Kumagai and Oba) uses a static permittivity of 11.6 to 11.9 by axis.", "The remaining notes are on the crystal's structure and ground state.", "The gap in r²SCAN+rVV10 is typically 20 to 30% too narrow, by our tests."], "caution": "Some of these results are doubtful; see the notes after them.", "values": {"host_band_gap_eV": 1.64, "stable_charges": [1, 0, -1], "transition_levels": [{"charges": "+1/0", "above_valence_band_eV": 0.17, "below_conduction_band_eV": 1.47}, {"charges": "0/-1", "above_valence_band_eV": 0.78, "below_conduction_band_eV": 0.85}], "formation_energy_with_fermi_level_at_valence_band_top_eV": {"+1": 0.78, "0": 0.95, "-1": 1.73}, "formation_energy_with_fermi_level_in_mid_gap_eV": 0.91, "growth_for_these_energies": {"favours_the_defect": "most", "chemical_potentials_from_elements_at_0_K_eV": {"Ge": -0.07, "As": -0.92}, "in_equilibrium_with": ["elemental Ag", "solid K₂AgAs from the Materials Project", "solid KGe from the Materials Project"]}, "unpaired_electrons": {"+1": 2, "0": 1, "-1": 0}, "capture_of_a_carrier": {"charge_before": 0, "captures": "electron", "zero_phonon_line_eV": 0.86, "relaxation_energy_eV": 0.2, "mean_phonon_energy_meV": 15, "huang_rhys_factor": 12.8, "classical_barrier_to_nonradiative_capture_eV": 0.56, "emission_peak_if_radiative_eV": 0.66, "emission_width_at_300_K_eV": 0.24}}, "structure": {"cell": {"a": 5.909, "c": 21.313}, "sites": [["K", "3a", 0, 0, 0], ["K", "6c", 0, 0, 0.4089], ["Ag", "9d", 0.5, 0, 0.5], ["As", "6c", 0, 0, 0.2557]], "relaxed_in": "r²SCAN+rVV10", "starting_structure": "a measured one from the Crystallography Open Database"}, "ground_state": {"method": "r²SCAN+rVV10", "program": "our DFT code", "energy_above_hull_meV_per_atom": 0, "magnetic_order": "none"}, "notes_on_the_results": {"notes": ["Aligned by the mean electrostatic potential, HSE06's valence-band top lies 0.26 eV below r²SCAN+rVV10's, and its conduction-band bottom 0.10 eV above r²SCAN+rVV10's, whose gap is 1.28 eV with the supercell's settings. Unless it is said below, a deep level stays put while those edges move, so its depth changes by that edge's shift.", "At a charge of −1, it has 3 Ag at 2.55 Å and 4 K at 3.27 to 3.41 Å, where As had 3 Ag at 2.55 Å and 4 K at 3.27 to 3.41 Å. At a charge of 0, with one unpaired electron and 41% of the atoms' spin on one Ge, it has 3 Ag at 2.56 to 2.61 Å and 4 K at 3.30 to 3.47 Å, where As had 3 Ag at 2.55 Å and 4 K at 3.27 to 3.41 Å. At a charge of +1, with two unpaired electrons and 40% of the atoms' spin on one Ge, it has 3 Ag at 2.61 Å and 4 K at 3.33 to 3.47 Å, where As had 3 Ag at 2.55 Å and 4 K at 3.27 to 3.41 Å.", "At a charge of 0 the defect can capture an electron from the conduction-band bottom, which frees 0.86 eV. The atoms then move, by 2.6 amu^½ Å in mass-weighted distance, and give 0.20 eV to phonons, so the emission peaks at 0.66 eV. Of that relaxation, 0.08 eV is the correction for the cell's size, mostly for the ions' polarisation beyond it. The motion and its forces are only those within the cell. By the forces that set off that motion, the phonons' mean energy is 15 meV, and so the Huang–Rhys factor is 13. That makes the band 0.13 eV wide at half its height in the cold, and 0.24 eV at 300 K. The two states' parabolas cross 0.56 eV up, which is the classical barrier to capture without light. Any error in HSE06's gap passes into these energies. Stiff modes rule the phonons' mean energy, so the Huang–Rhys factor is a lower bound. In our tests in GaN, this method's emission peaks were 0.15 to 0.9 eV too low.", "These numbers aren't settled, and are only for information. With the Fermi level at the valence-band top, the formation energy came out at 2.28 eV at a charge of +3.", "The level (+1/0) lies inside r²SCAN's own valence band, and would leave the gap if it moved with that edge to HSE06's. Each charge's spin was chosen at a k-point that splits degenerate levels, and in PBEsol unless another came close there, so a higher one may be the true one. Only the nearest neighbours are listed, so longer bonds may be left out."]}, "run_times": {"this_property": ["Our DFT code, r²SCAN single point, 2 runs (8 atoms): 6 s (50 k-points) and 6 s (196 k-points) on 4 vCPUs (AMD EPYC).", "Our DFT code, r²SCAN single point with band energies, 2 runs (8 atoms, 50 k-points): 4 s (bands at 12 k-points) and 7 s (bands at 48 k-points) on 4 vCPUs (AMD EPYC).", "Our DFT code, HSE06 single point with band energies (8 atoms, 108 k-points, bands at 2 k-points): 78 s on 16 vCPUs (AMD EPYC).", "Our DFT code, r²SCAN single point with band energies (8 atoms, 108 k-points, bands at 4 k-points): 8 s on 4 vCPUs (AMD EPYC).", "Our DFT code, r²SCAN DFPT Γ-point phonons, permittivity and Born charges with their ground state (8 atoms, 128 k-points, further k-points of its own for the field's response): 62 s on 16 vCPUs (AMD EPYC).", "pydefect, finite-size charge corrections, 22 runs: 2 to 4 s each on 4 vCPUs, summing to 50 s.", "Its runs, timed or not, include those on the perfect crystal, and any on an element, but not those behind its hull of competing phases."]}}